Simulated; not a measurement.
{"series": "Capture at the (-1/-2) level of Sr on a cation's site, in several hosts", "what_changes": "the host", "about": "These values are gathered from the members' own records, and the series may have further members that aren't given here. A pair of members is compared in the methods that have both. The methods disagree on it if two put it in opposite orders, each by more than any stated margin, and it's otherwise too close to tell if one is within that margin. Signs are counted likewise. A percentage is null where the mean size is within the margin. Agreement between methods doesn't show that they're right.", "quantities": [{"quantity": "the level above the valence band, in eV", "methods_and_checks": ["DFT, in supercells of 120 to 224 sites, with the screened hybrid HSE06, r²SCAN with 1/ε∞ of exact exchange (DD-r²SCAN), the middle-range hybrid HISS and plain r²SCAN. Each has its own band edges and its own curves, along the line between the two charges' minima. A small v is a vacancy. HSE06's levels passed their lab check, missing 55 measured ones, mostly in Si, Ge and GaN, by 0.13 eV on average (10% of the gap), while HISS's and r²SCAN's failed it. HSE06's differences within a host missed by 0.14 eV, nearly their own mean size, its only three in oxides were about 0.4 eV too shallow, and no gate oxide or silicon nitride was checked."], "members": [{"member": "Sr_Zr in monoclinic ZrO₂", "note": "-1 is never the stable charge.", "HSE06": 1.08, "DD-r²SCAN": 1.46, "HISS": 1.54, "r²SCAN": 0.43}, {"member": "Sr_Hf in Hf₀.₅Zr₀.₅O₂ in hafnia's polar orthorhombic form, with Hf and Zr in alternate (001) planes", "note": "-1 is never the stable charge.", "HSE06": 1.02, "DD-r²SCAN": 1.4, "HISS": 1.49, "r²SCAN": 0.38}, {"member": "Sr_Hf in monoclinic HfO₂", "note": "-1 is never the stable charge.", "HSE06": 1.11, "DD-r²SCAN": 1.56, "HISS": 1.57, "r²SCAN": 0.45}, {"member": "Sr_Hf in polar orthorhombic HfO₂", "note": "-1 is never the stable charge.", "DD-r²SCAN": 1.5, "HISS": 1.56, "r²SCAN": 0.43}]}, {"quantity": "the mean of the two charges' relaxation energies, in eV", "methods_and_checks": ["DFT, in supercells of 120 to 224 sites, with the screened hybrid HSE06, r²SCAN with 1/ε∞ of exact exchange (DD-r²SCAN), the middle-range hybrid HISS and plain r²SCAN. Each has its own band edges and its own curves, along the line between the two charges' minima. A small v is a vacancy. These missed their lab check: 20 in HSE06, mostly in GaN, were too large by 0.17 eV on average (53% of their mean), as an offset and not a factor, though changes within a host were good to 28%."], "members": [{"member": "Sr_Zr in monoclinic ZrO₂", "note": "-1 is never the stable charge. HSE06's, DD-r²SCAN's and r²SCAN's rest on an extended curve.", "HSE06": 1.48, "DD-r²SCAN": 1.53, "HISS": 1.63}, {"member": "Sr_Hf in Hf₀.₅Zr₀.₅O₂ in hafnia's polar orthorhombic form, with Hf and Zr in alternate (001) planes", "note": "-1 is never the stable charge. HSE06's, DD-r²SCAN's and r²SCAN's rest on an extended curve.", "HSE06": 1.45, "DD-r²SCAN": 1.52, "HISS": 1.61}, {"member": "Sr_Hf in monoclinic HfO₂", "note": "-1 is never the stable charge. HSE06's, DD-r²SCAN's and r²SCAN's rest on an extended curve.", "HSE06": 1.46, "DD-r²SCAN": 1.53, "HISS": 1.6}, {"member": "Sr_Hf in polar orthorhombic HfO₂", "note": "-1 is never the stable charge. HSE06's, DD-r²SCAN's and r²SCAN's rest on an extended curve.", "HSE06": 1.43, "DD-r²SCAN": 1.51, "HISS": 1.59, "r²SCAN": 1.13}]}, {"quantity": "the classical barrier to capturing an electron, in eV, where the level is in the gap and the curves give one under 2.5", "methods_and_checks": ["DFT, in supercells of 120 to 224 sites, with the screened hybrid HSE06, r²SCAN with 1/ε∞ of exact exchange (DD-r²SCAN), the middle-range hybrid HISS and plain r²SCAN. Each has its own band edges and its own curves, along the line between the two charges' minima. A small v is a vacancy. These missed their lab check: half of 16 in HSE06 were 0.12 to 2.3 eV where the measured activation energy is under 0.09, so a high one doesn't show that the real capture is slow."], "members": [{"member": "Sr_Zr in monoclinic ZrO₂", "note": "-1 is never the stable charge."}, {"member": "Sr_Hf in Hf₀.₅Zr₀.₅O₂ in hafnia's polar orthorhombic form, with Hf and Zr in alternate (001) planes", "note": "-1 is never the stable charge."}, {"member": "Sr_Hf in monoclinic HfO₂", "note": "-1 is never the stable charge."}, {"member": "Sr_Hf in polar orthorhombic HfO₂", "note": "-1 is never the stable charge. DD-r²SCAN's rests on an extended curve."}]}, {"quantity": "the classical barrier to capturing a hole, in eV, where the level is in the gap and the curves give one under 2.5", "methods_and_checks": ["DFT, in supercells of 120 to 224 sites, with the screened hybrid HSE06, r²SCAN with 1/ε∞ of exact exchange (DD-r²SCAN), the middle-range hybrid HISS and plain r²SCAN. Each has its own band edges and its own curves, along the line between the two charges' minima. A small v is a vacancy. These missed their lab check: half of 16 in HSE06 were 0.12 to 2.3 eV where the measured activation energy is under 0.09, so a high one doesn't show that the real capture is slow."], "members": [{"member": "Sr_Zr in monoclinic ZrO₂", "note": "-1 is never the stable charge. HSE06's, DD-r²SCAN's, HISS's and r²SCAN's rest on an extended curve.", "HSE06": 0.01, "DD-r²SCAN": 0.0, "HISS": 0.0, "r²SCAN": 0.08}, {"member": "Sr_Hf in Hf₀.₅Zr₀.₅O₂ in hafnia's polar orthorhombic form, with Hf and Zr in alternate (001) planes", "note": "-1 is never the stable charge. HSE06's, DD-r²SCAN's and r²SCAN's rest on an extended curve.", "HSE06": 0.01, "DD-r²SCAN": 0.0, "HISS": 0.0, "r²SCAN": 0.09}, {"member": "Sr_Hf in monoclinic HfO₂", "note": "-1 is never the stable charge. HSE06's, DD-r²SCAN's, HISS's and r²SCAN's rest on an extended curve.", "HSE06": 0.01, "DD-r²SCAN": 0.01, "HISS": 0.0, "r²SCAN": 0.07}, {"member": "Sr_Hf in polar orthorhombic HfO₂", "note": "-1 is never the stable charge. HSE06's, DD-r²SCAN's, HISS's and r²SCAN's rest on an extended curve.", "HSE06": 0.0, "DD-r²SCAN": 0.01, "HISS": 0.0, "r²SCAN": 0.07}], "agreement": {"margin": 0.03, "all methods": {"on_each_member's_sign": {"agree": 0, "disagree": 0, "too_close_to_tell": 4}, "on_each_pair's_order": {"agree": 0, "disagree": 0, "too_close_to_tell": 6}}, "DD-r²SCAN against HSE06": {"on_each_member's_sign": {"agree": 0, "disagree": 0, "too_close_to_tell": 4}, "on_each_pair's_order": {"agree": 0, "disagree": 0, "too_close_to_tell": 6}, "mean_difference": -0.0025, "mean_absolute_difference_as_percent_of_the_mean_size": null, "mean_absolute_difference_in_changes_between_members_as_percent_of_their_mean_size": null}, "HISS against HSE06": {"on_each_member's_sign": {"agree": 0, "disagree": 0, "too_close_to_tell": 4}, "on_each_pair's_order": {"agree": 0, "disagree": 0, "too_close_to_tell": 6}, "mean_difference": -0.0075, "mean_absolute_difference_as_percent_of_the_mean_size": null, "mean_absolute_difference_in_changes_between_members_as_percent_of_their_mean_size": null}, "r²SCAN against HSE06": {"on_each_member's_sign": {"agree": 0, "disagree": 0, "too_close_to_tell": 4}, "on_each_pair's_order": {"agree": 0, "disagree": 0, "too_close_to_tell": 6}, "mean_difference": 0.07, "mean_absolute_difference_as_percent_of_the_mean_size": null, "mean_absolute_difference_in_changes_between_members_as_percent_of_their_mean_size": null}}}]}